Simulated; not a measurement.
{"formula": "Sr12Al14O33", "space_group": "I-4", "property": "Raman spectrum", "method": {"name": "harmonic modes at Γ, from force constants, Born charges and Raman tensors by perturbation theory in r²SCAN, with Placzek's formula for a powder's areas at 532 nm and 300 K, off resonance", "program": "The DFT code, with our own scripts for the modes, their symmetries and their areas", "known_error": "In our tests on 40 insulators, half of 110 measured Raman lines were met within 1.4%, and nine in ten within 7%; none of those crystals had an imaginary mode at Γ."}, "notes": ["Strongest means of largest area. Widths aren't calculated, and a narrow line may stand taller.", "A mode whose frequency is imaginary or zero has no Raman strength.", "Only a few kinds of bond are examined in naming a mode's motion, so it may also stretch others.", "An imaginary frequency means that in r²SCAN the crystal would distort along that vibration.", "Polar modes are given at their transverse frequencies, with only the Raman area that is scattered within about 15 cm⁻¹ of those. Their longitudinal and oblique waves scatter at other frequencies, and are left out of the lines, the total and the shares.", "A negative frequency is an imaginary one.", "Stability away from Γ wasn't calculated.", "The remaining notes are on the crystal's structure and ground state.", "The gap in r²SCAN is typically 20 to 30% too narrow, by our tests."], "caution": "Some of these results are doubtful; see the notes after them.", "structure": {"cell": {"a": 12.345, "c": 12.265}, "sites": [["Sr", "4e", 0, 0, 0.3147], ["Sr", "4f", 0, 0.5, 0.5199], ["Sr", "8g", 0.1054, 0.2427, 0.1176], ["Sr", "8g", 0.1392, 0.7598, 0.6214], ["Al", "2a", 0, 0, 0], ["Al", "2c", 0, 0.5, 0.25], ["Al", "8g", 0.0127, 0.766, 0.8553], ["Al", "8g", 0.0187, 0.7299, 0.3889], ["Al", "8g", 0.1269, 0.2514, 0.6236], ["O", "2b", 0, 0, 0.5], ["O", "8g", 0.0366, 0.2044, 0.7231], ["O", "8g", 0.0415, 0.2977, 0.5182], ["O", "8g", 0.0412, 0.8902, 0.9193], ["O", "8g", 0.0513, 0.598, 0.34], ["O", "8g", 0.0701, 0.3182, 0.9314], ["O", "8g", 0.0631, 0.1957, 0.3035], ["O", "8g", 0.1439, 0.7114, 0.8285], ["O", "8g", 0.1511, 0.7805, 0.4169]], "relaxed_in": "r²SCAN", "starting_structure": "a calculated one from the Materials Project"}, "values": {"lines_allowed_by_symmetry": 129, "strongest_line_cm-1": null, "strongest_line_percent_of_area": null, "strongest_line_efficiency_1e-9_per_cm_per_sr": null, "total_efficiency_1e-9_per_cm_per_sr": null, "lines": [{"frequency_cm-1": -35, "symmetry": "E", "area_percent_of_strongest": null, "kinetic_energy_and_motion": "O 61%, Sr 38%"}, {"frequency_cm-1": 32, "symmetry": "B", "area_percent_of_strongest": null, "kinetic_energy_and_motion": "Sr 83%"}, {"frequency_cm-1": 60, "symmetry": "E", "area_percent_of_strongest": null, "kinetic_energy_and_motion": "O 50%, Sr 43%"}, {"frequency_cm-1": 67, "symmetry": "A", "area_percent_of_strongest": null, "kinetic_energy_and_motion": "Sr 66%, O 25%"}, {"frequency_cm-1": 89, "symmetry": "E", "area_percent_of_strongest": null, "kinetic_energy_and_motion": "Sr 71%, O 24%"}, {"frequency_cm-1": 95, "symmetry": "B", "area_percent_of_strongest": null, "kinetic_energy_and_motion": "Sr 83%"}, {"frequency_cm-1": 102, "symmetry": "A", "area_percent_of_strongest": null, "kinetic_energy_and_motion": "Sr 88%"}, {"frequency_cm-1": 107, "symmetry": "E", "area_percent_of_strongest": null, "kinetic_energy_and_motion": "Sr 57%, O 33%"}, {"frequency_cm-1": 108, "symmetry": "A", "area_percent_of_strongest": null, "kinetic_energy_and_motion": "Sr 89%"}, {"frequency_cm-1": 111, "symmetry": "B", "area_percent_of_strongest": null, "kinetic_energy_and_motion": "Sr 89%"}, {"frequency_cm-1": 113, "symmetry": "A", "area_percent_of_strongest": null, "kinetic_energy_and_motion": "Sr 82%"}, {"frequency_cm-1": 115, "symmetry": "E", "area_percent_of_strongest": null, "kinetic_energy_and_motion": "Sr 73%, O 18%"}, {"frequency_cm-1": 119, "symmetry": "B", "area_percent_of_strongest": null, "kinetic_energy_and_motion": "Sr 85%"}, {"frequency_cm-1": 119, "symmetry": "E", "area_percent_of_strongest": null, "kinetic_energy_and_motion": "Sr 83%"}, {"frequency_cm-1": 122, "symmetry": "B", "area_percent_of_strongest": null, "kinetic_energy_and_motion": "Sr 73%, O 17%"}, {"frequency_cm-1": 125, "symmetry": "E", "area_percent_of_strongest": null, "kinetic_energy_and_motion": "Sr 82%"}, {"frequency_cm-1": 129, "symmetry": "A", "area_percent_of_strongest": null, "kinetic_energy_and_motion": "Sr 92%"}, {"frequency_cm-1": 130, "symmetry": "B", "area_percent_of_strongest": null, "kinetic_energy_and_motion": "Sr 89%"}, {"frequency_cm-1": 132, "symmetry": "E", "area_percent_of_strongest": null, "kinetic_energy_and_motion": "Sr 60%, O 28%"}, {"frequency_cm-1": 134, "symmetry": "A", "area_percent_of_strongest": null, "kinetic_energy_and_motion": "Sr 65%, O 23%"}, {"frequency_cm-1": 139, "symmetry": "B", "area_percent_of_strongest": null, "kinetic_energy_and_motion": "O 50%, Sr 29%, Al 21%"}, {"frequency_cm-1": 146, "symmetry": "A", "area_percent_of_strongest": null, "kinetic_energy_and_motion": "Sr 75%, O 16%"}, {"frequency_cm-1": 149, "symmetry": "E", "area_percent_of_strongest": null, "kinetic_energy_and_motion": "Sr 64%, O 26%"}, {"frequency_cm-1": 164, "symmetry": "B", "area_percent_of_strongest": null, "kinetic_energy_and_motion": "O 45%, Al 29%, Sr 27%"}, {"frequency_cm-1": 164, "symmetry": "A", "area_percent_of_strongest": null, "kinetic_energy_and_motion": "Sr 78%, O 17%"}, {"frequency_cm-1": 165, "symmetry": "E", "area_percent_of_strongest": null, "kinetic_energy_and_motion": "Sr 78%, O 15%"}, {"frequency_cm-1": 175, "symmetry": "E", "area_percent_of_strongest": null, "kinetic_energy_and_motion": "O 43%, Sr 32%, Al 25%"}, {"frequency_cm-1": 180, "symmetry": "A", "area_percent_of_strongest": null, "kinetic_energy_and_motion": "O 57%, Sr 29%"}, {"frequency_cm-1": 180, "symmetry": "E", "area_percent_of_strongest": null, "kinetic_energy_and_motion": "O 47%, Sr 33%, Al 20%"}, {"frequency_cm-1": 195, "symmetry": "E", "area_percent_of_strongest": null, "kinetic_energy_and_motion": "Sr 76%, O 17%"}, {"frequency_cm-1": 195, "symmetry": "B", "area_percent_of_strongest": null, "kinetic_energy_and_motion": "Sr 87%"}, {"frequency_cm-1": 199, "symmetry": "A", "area_percent_of_strongest": null, "kinetic_energy_and_motion": "O 41%, Sr 32%, Al 28%"}, {"frequency_cm-1": 201, "symmetry": "E", "area_percent_of_strongest": null, "kinetic_energy_and_motion": "O 49%, Sr 37%"}, {"frequency_cm-1": 202, "symmetry": "B", "area_percent_of_strongest": null, "kinetic_energy_and_motion": "O 40%, Al 33%, Sr 27%"}, {"frequency_cm-1": 211, "symmetry": "B", "area_percent_of_strongest": null, "kinetic_energy_and_motion": "O 76%, Al 19%"}, {"frequency_cm-1": 211, "symmetry": "A", "area_percent_of_strongest": null, "kinetic_energy_and_motion": "O 62%, Al 21%, Sr 18%"}, {"frequency_cm-1": 214, "symmetry": "E", "area_percent_of_strongest": null, "kinetic_energy_and_motion": "O 60%, Al 22%, Sr 18%"}, {"frequency_cm-1": 223, "symmetry": "A", "area_percent_of_strongest": null, "kinetic_energy_and_motion": "O 53%, Al 29%, Sr 18%"}, {"frequency_cm-1": 225, "symmetry": "E", "area_percent_of_strongest": null, "kinetic_energy_and_motion": "O 59%, Sr 26%, Al 16%"}, {"frequency_cm-1": 230, "symmetry": "A", "area_percent_of_strongest": null, "kinetic_energy_and_motion": "O 75%"}, {"frequency_cm-1": 233, "symmetry": "B", "area_percent_of_strongest": null, "kinetic_energy_and_motion": "O 73%"}, {"frequency_cm-1": 242, "symmetry": "A", "area_percent_of_strongest": null, "kinetic_energy_and_motion": "O 72%, Al 18%"}, {"frequency_cm-1": 244, "symmetry": "B", "area_percent_of_strongest": null, "kinetic_energy_and_motion": "O 70%, Al 17%"}, {"frequency_cm-1": 245, "symmetry": "E", "area_percent_of_strongest": null, "kinetic_energy_and_motion": "O 76%, Sr 17%"}, {"frequency_cm-1": 248, "symmetry": "A", "area_percent_of_strongest": null, "kinetic_energy_and_motion": "O 72%"}, {"frequency_cm-1": 249, "symmetry": "E", "area_percent_of_strongest": null, "kinetic_energy_and_motion": "O 74%, Sr 16%"}, {"frequency_cm-1": 253, "symmetry": "B", "area_percent_of_strongest": null, "kinetic_energy_and_motion": "O 71%, Al 22%"}, {"frequency_cm-1": 254, "symmetry": "B", "area_percent_of_strongest": null, "kinetic_energy_and_motion": "O 71%, Al 23%"}, {"frequency_cm-1": 260, "symmetry": "E", "area_percent_of_strongest": null, "kinetic_energy_and_motion": "O 70%, Al 24%"}, {"frequency_cm-1": 269, "symmetry": "A", "area_percent_of_strongest": null, "kinetic_energy_and_motion": "O 76%, Al 22%"}, {"frequency_cm-1": 272, "symmetry": "B", "area_percent_of_strongest": null, "kinetic_energy_and_motion": "O 72%, Al 24%"}, {"frequency_cm-1": 283, "symmetry": "A", "area_percent_of_strongest": null, "kinetic_energy_and_motion": "O 80%"}, {"frequency_cm-1": 286, "symmetry": "A", "area_percent_of_strongest": null, "kinetic_energy_and_motion": "O 88%"}, {"frequency_cm-1": 288, "symmetry": "E", "area_percent_of_strongest": null, "kinetic_energy_and_motion": "O 78%, Al 16%"}, {"frequency_cm-1": 291, "symmetry": "B", "area_percent_of_strongest": null, "kinetic_energy_and_motion": "O 77%, Al 19%"}, {"frequency_cm-1": 299, "symmetry": "E", "area_percent_of_strongest": null, "kinetic_energy_and_motion": "O 75%, Al 21%"}, {"frequency_cm-1": 307, "symmetry": "A", "area_percent_of_strongest": null, "kinetic_energy_and_motion": "O 81%, Al 17%"}, {"frequency_cm-1": 309, "symmetry": "B", "area_percent_of_strongest": null, "kinetic_energy_and_motion": "O 79%, Al 18%"}, {"frequency_cm-1": 311, "symmetry": "E", "area_percent_of_strongest": null, "kinetic_energy_and_motion": "O 72%, Al 24%"}, {"frequency_cm-1": 317, "symmetry": "A", "area_percent_of_strongest": null, "kinetic_energy_and_motion": "O 67%, Al 28%"}, {"frequency_cm-1": 318, "symmetry": "B", "area_percent_of_strongest": null, "kinetic_energy_and_motion": "O 82%, Al 16%"}, {"frequency_cm-1": 318, "symmetry": "E", "area_percent_of_strongest": null, "kinetic_energy_and_motion": "O 65%, Al 31%"}, {"frequency_cm-1": 328, "symmetry": "B", "area_percent_of_strongest": null, "kinetic_energy_and_motion": "O 80%, Al 16%"}, {"frequency_cm-1": 330, "symmetry": "E", "area_percent_of_strongest": null, "kinetic_energy_and_motion": "O 77%, Al 19%"}, {"frequency_cm-1": 337, "symmetry": "A", "area_percent_of_strongest": null, "kinetic_energy_and_motion": "O 84%"}, {"frequency_cm-1": 348, "symmetry": "B", "area_percent_of_strongest": null, "kinetic_energy_and_motion": "O 77%, Al 22%"}, {"frequency_cm-1": 355, "symmetry": "E", "area_percent_of_strongest": null, "kinetic_energy_and_motion": "O 71%, Al 28%"}, {"frequency_cm-1": 358, "symmetry": "A", "area_percent_of_strongest": null, "kinetic_energy_and_motion": "O 74%, Al 24%"}, {"frequency_cm-1": 366, "symmetry": "E", "area_percent_of_strongest": null, "kinetic_energy_and_motion": "O 67%, Al 32%"}, {"frequency_cm-1": 375, "symmetry": "A", "area_percent_of_strongest": null, "kinetic_energy_and_motion": "O 85%"}, {"frequency_cm-1": 380, "symmetry": "B", "area_percent_of_strongest": null, "kinetic_energy_and_motion": "O 66%, Al 33%"}, {"frequency_cm-1": 387, "symmetry": "B", "area_percent_of_strongest": null, "kinetic_energy_and_motion": "O 83%, Al 16%"}, {"frequency_cm-1": 392, "symmetry": "E", "area_percent_of_strongest": null, "kinetic_energy_and_motion": "O 87%"}, {"frequency_cm-1": 396, "symmetry": "A", "area_percent_of_strongest": null, "kinetic_energy_and_motion": "O 79%, Al 21%"}, {"frequency_cm-1": 399, "symmetry": "E", "area_percent_of_strongest": null, "kinetic_energy_and_motion": "O 69%, Al 30%"}, {"frequency_cm-1": 400, "symmetry": "B", "area_percent_of_strongest": null, "kinetic_energy_and_motion": "O 64%, Al 35%"}, {"frequency_cm-1": 401, "symmetry": "A", "area_percent_of_strongest": null, "kinetic_energy_and_motion": "O 81%, Al 19%"}, {"frequency_cm-1": 405, "symmetry": "B", "area_percent_of_strongest": null, "kinetic_energy_and_motion": "O 73%, Al 26%"}, {"frequency_cm-1": 410, "symmetry": "A", "area_percent_of_strongest": null, "kinetic_energy_and_motion": "O 81%, Al 18%"}, {"frequency_cm-1": 411, "symmetry": "E", "area_percent_of_strongest": null, "kinetic_energy_and_motion": "O 74%, Al 25%"}, {"frequency_cm-1": 413, "symmetry": "B", "area_percent_of_strongest": null, "kinetic_energy_and_motion": "O 77%, Al 23%"}, {"frequency_cm-1": 414, "symmetry": "E", "area_percent_of_strongest": null, "kinetic_energy_and_motion": "O 81%, Al 18%"}, {"frequency_cm-1": 417, "symmetry": "A", "area_percent_of_strongest": null, "kinetic_energy_and_motion": "O 82%, Al 17%"}, {"frequency_cm-1": 418, "symmetry": "B", "area_percent_of_strongest": null, "kinetic_energy_and_motion": "O 89%"}, {"frequency_cm-1": 436, "symmetry": "B", "area_percent_of_strongest": null, "kinetic_energy_and_motion": "O 68%, Al 31%"}, {"frequency_cm-1": 445, "symmetry": "E", "area_percent_of_strongest": null, "kinetic_energy_and_motion": "O 69%, Al 30%"}, {"frequency_cm-1": 484, "symmetry": "A", "area_percent_of_strongest": null, "kinetic_energy_and_motion": "O 63%, Al 35%"}, {"frequency_cm-1": 486, "symmetry": "B", "area_percent_of_strongest": null, "kinetic_energy_and_motion": "O 69%, Al 28%"}, {"frequency_cm-1": 486, "symmetry": "E", "area_percent_of_strongest": null, "kinetic_energy_and_motion": "O 59%, Al 39%"}, {"frequency_cm-1": 498, "symmetry": "A", "area_percent_of_strongest": null, "kinetic_energy_and_motion": "O 67%, Al 32%"}, {"frequency_cm-1": 511, "symmetry": "A", "area_percent_of_strongest": null, "kinetic_energy_and_motion": "O 60%, Al 39%"}, {"frequency_cm-1": 518, "symmetry": "B", "area_percent_of_strongest": null, "kinetic_energy_and_motion": "O 69%, Al 29%"}, {"frequency_cm-1": 544, "symmetry": "B", "area_percent_of_strongest": null, "kinetic_energy_and_motion": "O 59%, Al 41%"}, {"frequency_cm-1": 544, "symmetry": "E", "area_percent_of_strongest": null, "kinetic_energy_and_motion": "O 54%, Al 46%"}, {"frequency_cm-1": 549, "symmetry": "A", "area_percent_of_strongest": null, "kinetic_energy_and_motion": "Al 64%, O 36%"}, {"frequency_cm-1": 557, "symmetry": "E", "area_percent_of_strongest": null, "kinetic_energy_and_motion": "Al 62%, O 37%"}, {"frequency_cm-1": 567, "symmetry": "B", "area_percent_of_strongest": null, "kinetic_energy_and_motion": "O 50%, Al 49%"}, {"frequency_cm-1": 578, "symmetry": "B", "area_percent_of_strongest": null, "kinetic_energy_and_motion": "Al 69%, O 30%"}, {"frequency_cm-1": 580, "symmetry": "E", "area_percent_of_strongest": null, "kinetic_energy_and_motion": "Al 77%, O 23%; stretches Al–O"}, {"frequency_cm-1": 599, "symmetry": "E", "area_percent_of_strongest": null, "kinetic_energy_and_motion": "Al 72%, O 28%; stretches Al–O"}, {"frequency_cm-1": 600, "symmetry": "B", "area_percent_of_strongest": null, "kinetic_energy_and_motion": "Al 67%, O 33%; stretches Al–O"}, {"frequency_cm-1": 606, "symmetry": "A", "area_percent_of_strongest": null, "kinetic_energy_and_motion": "Al 72%, O 28%; stretches Al–O"}, {"frequency_cm-1": 612, "symmetry": "B", "area_percent_of_strongest": null, "kinetic_energy_and_motion": "Al 75%, O 25%; stretches Al–O"}, {"frequency_cm-1": 616, "symmetry": "E", "area_percent_of_strongest": null, "kinetic_energy_and_motion": "Al 73%, O 27%; stretches Al–O"}, {"frequency_cm-1": 619, "symmetry": "A", "area_percent_of_strongest": null, "kinetic_energy_and_motion": "Al 72%, O 28%; stretches Al–O"}, {"frequency_cm-1": 780, "symmetry": "A", "area_percent_of_strongest": null, "kinetic_energy_and_motion": "O 71%, Al 29%; stretches Al–O"}, {"frequency_cm-1": 784, "symmetry": "E", "area_percent_of_strongest": null, "kinetic_energy_and_motion": "O 60%, Al 40%; stretches Al–O"}, {"frequency_cm-1": 786, "symmetry": "B", "area_percent_of_strongest": null, "kinetic_energy_and_motion": "O 59%, Al 40%; stretches Al–O"}, {"frequency_cm-1": 794, "symmetry": "E", "area_percent_of_strongest": null, "kinetic_energy_and_motion": "O 75%, Al 25%; stretches Al–O"}, {"frequency_cm-1": 797, "symmetry": "B", "area_percent_of_strongest": null, "kinetic_energy_and_motion": "O 76%, Al 24%; stretches Al–O"}, {"frequency_cm-1": 802, "symmetry": "A", "area_percent_of_strongest": null, "kinetic_energy_and_motion": "O 75%, Al 25%; stretches Al–O"}, {"frequency_cm-1": 807, "symmetry": "A", "area_percent_of_strongest": null, "kinetic_energy_and_motion": "O 63%, Al 37%; stretches Al–O"}, {"frequency_cm-1": 809, "symmetry": "E", "area_percent_of_strongest": null, "kinetic_energy_and_motion": "O 72%, Al 28%; stretches Al–O"}, {"frequency_cm-1": 812, "symmetry": "E", "area_percent_of_strongest": null, "kinetic_energy_and_motion": "O 68%, Al 32%; stretches Al–O"}, {"frequency_cm-1": 819, "symmetry": "B", "area_percent_of_strongest": null, "kinetic_energy_and_motion": "O 74%, Al 26%; stretches Al–O"}, {"frequency_cm-1": 828, "symmetry": "A", "area_percent_of_strongest": null, "kinetic_energy_and_motion": "O 74%, Al 26%; stretches Al–O"}, {"frequency_cm-1": 836, "symmetry": "E", "area_percent_of_strongest": null, "kinetic_energy_and_motion": "O 74%, Al 26%; stretches Al–O"}, {"frequency_cm-1": 839, "symmetry": "B", "area_percent_of_strongest": null, "kinetic_energy_and_motion": "O 75%, Al 25%; stretches Al–O"}, {"frequency_cm-1": 847, "symmetry": "B", "area_percent_of_strongest": null, "kinetic_energy_and_motion": "O 56%, Al 44%; stretches Al–O"}, {"frequency_cm-1": 857, "symmetry": "A", "area_percent_of_strongest": null, "kinetic_energy_and_motion": "O 79%, Al 20%; stretches Al–O"}, {"frequency_cm-1": 871, "symmetry": "E", "area_percent_of_strongest": null, "kinetic_energy_and_motion": "O 77%, Al 23%; stretches Al–O"}, {"frequency_cm-1": 875, "symmetry": "A", "area_percent_of_strongest": null, "kinetic_energy_and_motion": "O 84%, Al 16%; stretches Al–O"}, {"frequency_cm-1": 877, "symmetry": "A", "area_percent_of_strongest": null, "kinetic_energy_and_motion": "O 85%; stretches Al–O"}, {"frequency_cm-1": 878, "symmetry": "B", "area_percent_of_strongest": null, "kinetic_energy_and_motion": "O 83%, Al 17%; stretches Al–O"}, {"frequency_cm-1": 881, "symmetry": "E", "area_percent_of_strongest": null, "kinetic_energy_and_motion": "O 82%, Al 18%; stretches Al–O"}, {"frequency_cm-1": 900, "symmetry": "B", "area_percent_of_strongest": null, "kinetic_energy_and_motion": "O 76%, Al 24%; stretches Al–O"}, {"frequency_cm-1": 905, "symmetry": "B", "area_percent_of_strongest": null, "kinetic_energy_and_motion": "O 79%, Al 21%; stretches Al–O"}, {"frequency_cm-1": 908, "symmetry": "E", "area_percent_of_strongest": null, "kinetic_energy_and_motion": "O 78%, Al 22%; stretches Al–O"}, {"frequency_cm-1": 916, "symmetry": "A", "area_percent_of_strongest": null, "kinetic_energy_and_motion": "O 83%, Al 17%; stretches Al–O"}], "optical_modes_by_where_symmetry_allows_them": {"Raman": "41A", "Raman and infrared": "43B + 45E"}, "mean_electronic_permittivity": 2.7}, "ground_state": {"method": "r²SCAN", "program": "dft", "energy_above_hull_meV_per_atom": 18, "magnetic_order": "none"}, "notes_on_the_results": {"notes": ["Its lines under 50 cm⁻¹ aren't counted among the strongest, in the shares or in the efficiencies. They lie close to the laser's own line, and their areas go nearly as the inverse square of an unsure frequency. As calculated, and in percent of the strongest line above 50 cm⁻¹, the area is 6 at 32 cm⁻¹.", "By the unsettled areas, the line of largest area above 50 cm⁻¹, at 164 cm⁻¹ and of symmetry A, has an efficiency of 20.1 × 10⁻⁹ per cm and steradian, and 19% of the area of all the transverse lines above 50 cm⁻¹. Together, they have 107 × 10⁻⁹ per cm and steradian.", "No strongest line or area counts as a value, since the structure is unstable as calculated.", "In the vibration at 164 cm⁻¹, with the largest move of an atom taken as 0.1 Å, the first-order changes of length include −0.04 to +0.10 Å for Sr–O (2.27 to 2.66 Å long, and changing most at 2.27).", "For the three strongest lines above 50 cm⁻¹ by the unsettled areas, the sites with at least 15% of the kinetic energy are: Sr1 (50%) and Sr4 (19%) in the A line at 164 cm⁻¹; Sr4 (38%) and Sr1 (23%) in the A line at 146 cm⁻¹; Al3 (29%), O6 (17%), O2 (16%) and O4 (16%) in the A line at 484 cm⁻¹. An element's sites are numbered in the structure's order.", "With a least direct gap of only 1.94 eV in r²SCAN, the Raman strengths are rough, and in our test a gap of 1.2 eV gave ZnO the wrong strongest line. They grow fast as a gap narrows, so any error in the gap shows in them, and a laser of 2.33 eV that is near the real gap, or above it, gives other strengths, by resonance."]}, "run_times": {"this_property": ["r²SCAN DFPT Γ-point phonons, permittivity and Born charges with their ground state (59 atoms, 3×3×3 k-mesh, further k-points of its own for the field's response): 15 s on one H100 GPU.", "r²SCAN DFPT Raman tensors and χ⁽²⁾ with their ground state (59 atoms, 3×3×3 k-mesh, further k-points of its own for the field's response): 8.1 min on 16 vCPUs (AMD EPYC).", "Together these used 2.2 vCPU-hours and 15 s of an H100."]}}